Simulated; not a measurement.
{"formula": "C16H14N4O6", "space_group": "P2_1/c", "property": "point defect", "of": {"defect": "F on O's site", "site": ["O", "4e", 0.1674, 0.1425, 0.0192]}, "method": {"name": "r²SCAN+rVV10 supercell at one k-point, searched from several starting structures in PBEsol, corrected for its size, and set against HSE06's band edges", "program": "VASP 6.6.1, with our DFT code for the band edges and the permittivity, and pydefect 0.10.1 for the correction"}, "notes": ["Charges from +1 to −1 were calculated, in a supercell of 160 atoms whose images lie 10.7 Å apart. There, at one mean-value k-point, away from Γ, VASP relaxed 13 defect structures with PBEsol, and then, with r²SCAN+rVV10, the best at each charge that the defect held. A relaxation stops, often at its first step in the second functional, once it is predicted to gain under 4 meV more in the first or 8 meV in the second, and that gain is counted. One that runs out of steps may have up to 50 meV left. The size correction (after Kumagai and Oba) uses a static permittivity of 4.0 to 6.3 by axis. Of three sites it is on the one that is lowest at a charge of +1, by 0.03 and 0.12 eV in PBEsol. Its other charges were started only there, and on another site its levels may differ."], "caution": "Some of these results are doubtful; see the notes after them.", "values": {"host_band_gap_eV": 2.63, "stable_charges": [1, -1], "transition_levels": [{"charges": "+1/-1", "above_valence_band_eV": 1.5, "below_conduction_band_eV": 1.12}], "formation_energy_with_fermi_level_at_valence_band_top_eV": {"+1": 0.85, "0": 2.62, "-1": 3.86}, "formation_energy_with_fermi_level_in_mid_gap_eV": 2.17, "growth_for_these_energies": {"chemical_potentials_from_elements_at_0_K_eV": {"F": -3.63, "O": -2.37}, "in_equilibrium_with": ["the phases into which the crystal would decompose, in its place", "elemental C", "solid NH₄CH₂O₂N from the Materials Project", "solid NH₄HCO₃ from the Materials Project", "solid NH₄F from the Materials Project", "solid (NH₄)₄(CO₃)(HCO₃)₂·H₂O from the Materials Project"]}, "capture_of_a_carrier": {"charge_before": 0, "captures": "electron", "zero_phonon_line_eV": 1.39, "relaxation_energy_eV": 0.52, "mean_phonon_energy_meV": 148, "huang_rhys_factor": null, "classical_barrier_to_nonradiative_capture_eV": 0.36, "emission_peak_if_radiative_eV": 0.86, "emission_width_at_300_K_eV": 0.66}}, "structure": {"cell": {"a": 13.279, "b": 5.354, "c": 10.895, "beta": 110.24}, "sites": [["C", "4e", 0.0016, 0.114, 0.0776], ["C", "4e", 0.0761, 0.064, 0.0072], ["C", "4e", 0.2057, 0.6133, 0.2076], ["C", "4e", 0.2301, 0.5391, 0.8464], ["C", "4e", 0.3065, 0.6453, 0.1997], ["C", "4e", 0.3325, -0.0003, 0.3435], ["C", "4e", 0.3706, 0.6615, 0.7691], ["C", "4e", 0.4042, 0.2065, 0.4159], ["H", "4e", 0.0932, 0.7458, 0.291], ["H", "4e", 0.1516, 0.0361, 0.6594], ["H", "4e", 0.192, 0.0773, 0.3993], ["H", "4e", 0.2936, 0.1447, 0.9926], ["H", "4e", 0.3353, 0.5176, 0.1422], ["H", "4e", 0.4184, -0.0058, 0.0321], ["H", "4e", 0.4506, 0.634, 0.7665], ["O", "4e", 0.0064, 0.2535, 0.172], ["O", "4e", 0.1674, 0.1425, 0.0192], ["O", "4e", 0.4932, 0.2303, 0.4037], ["N", "4e", 0.171, 0.7299, 0.7801], ["N", "4e", 0.3699, 0.1432, 0.9908]], "relaxed_in": "r²SCAN+rVV10", "starting_structure": "a measured one from the Crystallography Open Database"}, "ground_state": {"method": "r²SCAN+rVV10", "program": "our DFT code", "energy_above_hull_meV_per_atom": 229, "magnetic_order": "none"}, "notes_on_the_results": {"notes": ["Aligned by the mean electrostatic potential, HSE06's valence-band top lies 0.74 eV below r²SCAN+rVV10's, and its conduction-band bottom 0.42 eV above r²SCAN+rVV10's, whose gap is 1.47 eV with the supercell's settings. Unless it is said below, a deep level stays put while those edges move, so its depth changes by that edge's shift.", "The level (+1/−1) takes more than one electron at once (negative U), and there the charge 0 lies 0.26 eV higher.", "At a charge of +1, it has 1 C at 1.33 Å, where O had 1 C at 1.25 Å. At a charge of −1, it has 1 C at 1.51 Å, where O had 1 C at 1.25 Å, and 2 C atoms have moved 0.8 to 0.9 Å off their sites.", "By these energies the crystal can't form from H₂, N₂ and O₂ at 1000 K and 1 bar (−0.71 eV for H, −1.03 eV for N and −1.10 eV for O), so, of the growths that its competing phases allow, the one that needs the least of those gases is taken, whether or not it is the best. These energies put the crystal 229 meV per atom above its competing phases of other formulas, so it is taken as level with them, which narrows the chemical potentials' range or fixes them.", "At a charge of 0 the defect can capture an electron from the conduction-band bottom, which frees 1.39 eV. The atoms then move, by 1.8 amu^½ Å in mass-weighted distance, and give 0.52 eV to phonons, so the emission peaks at 0.86 eV. Of that relaxation, 0.19 eV is the correction for the cell's size, mostly for the ions' polarisation beyond it. The motion and its forces are only those within the cell. By the forces that set off that motion, the phonons' mean energy is 148 meV, and so the Huang–Rhys factor is 3.5. That makes the band 0.65 eV wide at half its height in the cold, and 0.66 eV at 300 K. The two states' parabolas cross 0.36 eV up, which is the classical barrier to capture without light. Any error in HSE06's gap passes into these energies. This capture is at the level (0/−1), 1.24 eV above the valence-band top and 1.39 eV below the conduction-band bottom. That isn't among the levels above, since the state at a charge of 0 misses being stable by 0.26 eV where it comes nearest. In that state, with one unpaired electron and 69% of the atoms' spin on three O, two C and one N, it has 1 C at 1.45 Å, where O had 1 C at 1.25 Å, and 2 C atoms have moved 0.8 to 0.9 Å off their sites. Stiff modes rule the phonons' mean energy, and far softer ones the atoms' motion, so that Huang–Rhys factor can't be trusted. The electron is taken from its band's edge, though by this method it first traps itself in this crystal, by 0.37 eV, which would lower the zero-phonon line by as much. In our tests in GaN, this method's emission peaks were 0.15 to 0.9 eV too low.", "No growth is in equilibrium with so unstable a crystal. Its own atoms' chemical potentials are on average 0.23 eV higher than those that are used, and one element's may be many times that, which would shift the formation energies, but not the levels.", "Only the nearest neighbours are listed, so longer bonds may be left out. HSE06 often makes so wide a gap too narrow, by a few tenths of an eV or, in the widest, by over 2 eV, so levels may lie further from one edge or both than is given, and one just inside the true gap may be missed. The edges' error also passes into the formation energies of charged states, and of those with a shallow or localised carrier.", "The remaining notes are on the crystal's structure and ground state.", "Its volume ends 5% smaller than in the measured structure from which it began. The calculation leaves out thermal and zero-point expansion.", "In our tests on crystals of molecules, so narrow a gap in r²SCAN+rVV10 was typically 25 to 40% narrower than HSE06's, which may itself be too narrow."], "on_the_method": {"known_error": "Twenty donors' levels were 0.15 eV from measured ones on average, but the seven deeper than 0.1 eV were 0.4 off and the worst 1.4; formation energies were 0.5 eV off for Schottky and Frenkel pairs, nearly all in halides, and a like calculation of neutral oxygen vacancies was 0.8 eV off."}}, "run_times": {"this_property": ["Our DFT code, r²SCAN single point, 2 runs (80 atoms): 7 s (18 k-points) and 14 s (60 k-points) on 16 vCPUs (AMD EPYC).", "Our DFT code, r²SCAN single point with band energies, 4 runs (80 atoms): from 8 s (18 k-points, bands at 8 k-points) to 24 s (18 k-points, bands at 46 k-points) on 16 vCPUs (AMD EPYC), summing to 59 s.", "Our DFT code, HSE06 single point with band energies (80 atoms, 18 k-points, bands at 3 k-points): 4.7 min on 32 vCPUs (Intel Xeon).", "Our DFT code, r²SCAN DFPT Γ-point phonons, permittivity and Born charges with their ground state (80 atoms, 30 k-points, further k-points of its own for the field's response): 3.8 min on 16 vCPUs (AMD EPYC).", "pydefect, finite-size charge corrections, 14 runs: 2 to 4 s each on 4 vCPUs (AMD EPYC), summing to 38 s.", "Its runs, timed or not, include those on the perfect crystal, and any on an element, but not those behind its hull of competing phases."]}}